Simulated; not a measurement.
{"material": "amorphous SiO₂/largely crystalline HfO₂ with an oxide layer of 50% Sr and 50% Ta", "family": "dipole layers between amorphous silica and largely crystalline hafnia", "design": {"dopant": "Ta", "codopant": "Sr", "share": 50}, "added_cations_1e14_per_cm2": {"Sr": 3.63, "Ta": 3.63}, "method": "Learned potentials made this structure. NEP89 quenched the two films, and PET-MAD relaxed them, and then, with every mass set to 25 u, melted the middle of the stack at 5000 K, held it at 3200 K for 4.5 ps, cooled it to 1400 K in 9 ps and then to 100 K, and relaxed it. r²SCAN at 500 eV (PAW, Γ point, dipole correction) then relaxed it for up to 12 steps, towards 0.12 eV/Å. Atoms tagged 0 stayed where the potentials put them, and those tagged 2 moved as one body. The undoped stacks' and crystalline oxides' values were calculated beforehand in the DFT code, with the same PAW files. A threshold shift is the vacuum step of a blank, which is the same stack with a layer of HfO₂, less this stack's.", "check_against_measurements": "This method missed its check: for six elements, differences between mean shifts were 0.32 V off, where 0.25 was allowed and predicting no change gives 0.44. That supports a large change's direction, and not its size. The other quantities are unchecked. Measured with Sr alone, in other stacks: the most negative of five caps of unknown dose (Kirsch et al., Applied Physics Letters, 2008), whose shifts were 0.25 to 0.6 V in size (Sivasubramani et al., VLSI Symposium 2007).", "limits": "There is no silicon channel, gate metal or fixed charge, and the layer was put at the interface by hand. The potentials have no explicit long-range electrostatics. PET-MAD's energies favour large dipoles more than r²SCAN's do, so it probably exaggerates differences between layers. The slab's free faces can set its gap. The melt's height is fixed by an assumed volume for each oxide, which the added thickness mostly repeats.", "note": "This is one small glass. Its step scatters from glass to glass by 0.6 to 1.2 V, depending on the layer, so only the mean of many is a prediction. A state's shares are as the DFT code divides it among the atoms, and another division would give other shares.", "zero_of_the_shifts": "The blank only adds HfO₂ to HfO₂, which should shift nothing, yet its vacuum step lies 0.26 ± 0.05 V from that of the stack with no layer, for an unknown cause. So the zero of these shifts is unsure by about that much, and those from the blank were mostly more negative than the measured ones.", "threshold_shift_of_all_cells_V": {"mean": -0.627, "standard_error": 0.074, "cells": 128, "mean_from_the_stack_with_no_layer": -0.362}, "r2SCAN": {"vacuum_step_hafnia_less_silica_eV": -0.353, "slab_gap_eV": 3.966, "highest_filled_state_shares": {"O": 0.94, "Si": 0.0, "Hf": 0.05, "Ta": 0.0, "Sr": 0.0}, "lowest_empty_state_shares": {"O": 0.39, "Si": 0.01, "Hf": 0.05, "Ta": 0.53, "Sr": 0.02}, "threshold_shift_V": -1.307, "largest_force_left_eV_per_angstrom": 0.097, "dopants": {"Sr": {"effective_coordination_number": 5.36, "oxygen_bond_angstrom": 2.543, "share_of_its_oxygens_on_Si": 0.0, "share_of_its_oxygens_on_Hf": 0.78}, "Ta": {"effective_coordination_number": 5.03, "oxygen_bond_angstrom": 1.941, "share_of_its_oxygens_on_Si": 0.11, "share_of_its_oxygens_on_Hf": 0.63}}, "Si_O_Si_bridges": 47, "oxygens_on_one_Si": 2, "O_O_bonds": 0}, "structure_from_the_learned_potentials": {"cell_angstrom": [10.5, 10.5, 29.0], "elements": "O O O O O O Si O O O O Si O Si O O O O O O Si Si O O O Si O O Si Si O O Si O O O Si Si O O O Si O Si O Si O O O O O Si Si Si O O Si Si O Si O Si O Si O O O Si O O O Si O Hf Hf O O Hf O Hf Hf O O Hf O O Hf O O O O O Hf Hf Hf O O O O O O Hf O Hf O O O Hf O Hf O Hf Hf Hf O O Hf O O O O O O Hf O O O O O O O O Hf O O O Hf Hf O O Hf Hf O O O O Ta O O Ta O Sr O O Ta Ta Sr Sr O O O O O O Sr O", "tags": "0111001010010010101010111001010000101100101101000110011100100100110111011222112211222222211111112221222212221112211111212111122211211221212221111111111111111111111111", "positions_angstrom": [[5.513, 0.102, 5.369], [9.71, 0.604, 9.698], [10.151, 6.101, 12.06], [6.195, 7.027, 10.186], [1.048, 9.253, 6.132], [4.401, 6.578, 8.257], [4.287, 3.743, 9.465], [0.268, 1.223, 5.327], [5.706, 1.101, 12.32], [9.171, 1.807, 7.314], [7.974, 6.078, 5.199], [4.501, 2.207, 12.152], [6.774, 4.021, 6.178], [9.333, 6.546, 7.941], [8.177, 0.082, 11.862], [2.059, 8.61, 8.446], [9.865, 8.73, 11.051], [5.366, 3.629, 8.259], [9.345, 6.631, 9.564], [2.837, 3.448, 8.819], [5.146, 7.67, 9.161], [8.251, 4.642, 5.978], [4.008, 5.123, 10.316], [7.963, 7.154, 11.934], [4.616, 3.601, 13.051], [6.03, 10.327, 8.383], [4.247, 4.987, 6.215], [6.371, 0.098, 9.94], [10.263, 1.562, 8.466], [2.506, 8.475, 9.996], [8.074, 7.434, 7.386], [4.642, 2.486, 5.96], [9.298, 1.867, 5.694], [9.106, 3.44, 5.256], [0.333, 0.486, 12.127], [2.879, 0.58, 5.868], [6.562, 10.442, 11.553], [2.615, 5.605, 11.056], [4.71, 0.629, 7.842], [7.489, 8.835, 5.272], [3.114, 1.318, 12.494], [4.408, 0.924, 6.252], [2.007, 7.023, 10.544], [1.878, 0.693, 11.579], [7.22, 0.104, 7.329], [4.399, 5.264, 13.348], [5.75, 8.758, 8.146], [9.016, 5.047, 7.367], [2.831, 7.26, 6.312], [1.778, 1.785, 10.424], [2.157, 9.731, 10.941], [1.318, 0.357, 6.248], [1.547, 7.996, 7.038], [1.547, 3.22, 9.757], [3.006, 5.698, 12.609], [1.506, 4.441, 10.811], [7.268, 7.373, 5.953], [4.265, 6.544, 6.635], [6.108, 8.944, 12.091], [5.257, 3.793, 6.647], [1.049, 0.831, 7.785], [6.374, 7.336, 11.773], [5.643, 7.14, 5.993], [7.098, 10.354, 5.717], [4.608, 2.625, 10.591], [4.109, 8.455, 10.106], [0.276, 7.023, 7.321], [9.649, 10.357, 11.155], [5.577, 6.254, 12.693], [0.152, 3.056, 8.984], [8.124, 0.929, 5.055], [9.369, 7.158, 11.102], [9.325, 2.093, 20.053], [0.561, 1.912, 23.514], [0.562, 7.167, 23.512], [5.814, 3.065, 23.935], [7.672, 2.349, 18.09], [5.876, 3.49, 18.306], [9.315, 8.316, 23.937], [9.312, 9.752, 22.408], [9.301, 8.657, 18.594], [7.613, 10.002, 18.26], [2.306, 8.314, 23.938], [7.561, 7.168, 23.517], [7.561, 0.663, 21.927], [4.061, 0.662, 21.925], [2.312, 4.501, 22.415], [5.812, 8.316, 23.945], [9.312, 5.874, 23.886], [5.765, 4.762, 20.203], [5.904, 2.081, 19.926], [2.874, 7.675, 16.352], [7.724, 2.642, 15.489], [2.395, 8.729, 18.656], [7.612, 0.957, 19.757], [9.373, 10.019, 20.204], [7.565, 3.389, 22.121], [4.061, 5.914, 21.93], [0.564, 5.905, 21.933], [9.296, 7.262, 20.016], [0.563, 3.38, 22.123], [4.061, 7.165, 23.517], [5.808, 0.625, 23.882], [2.31, 9.75, 22.407], [2.251, 9.992, 20.234], [0.561, 8.629, 22.114], [2.314, 5.872, 23.887], [5.813, 4.505, 22.411], [4.145, 7.585, 18.433], [4.071, 1.059, 19.755], [4.441, 5.242, 17.856], [5.811, 9.753, 22.413], [9.315, 4.503, 22.414], [7.486, 6.177, 19.932], [7.458, 7.434, 18.271], [9.281, 4.748, 20.285], [0.576, 1.003, 19.797], [5.828, 7.354, 20.166], [2.309, 3.062, 23.943], [0.33, 9.691, 15.414], [4.062, 3.388, 22.126], [0.636, 10.174, 18.113], [2.378, 4.848, 20.176], [4.076, 6.074, 19.853], [5.524, 8.444, 16.533], [9.31, 0.622, 23.881], [4.062, 8.636, 22.128], [0.561, 0.655, 21.929], [9.385, 1.442, 15.752], [0.244, 2.18, 17.981], [7.56, 5.915, 21.933], [2.284, 2.007, 19.828], [5.853, 8.811, 18.646], [9.312, 3.064, 23.94], [5.81, 5.874, 23.885], [4.076, 10.121, 18.281], [7.562, 1.919, 23.51], [0.633, 6.133, 19.808], [7.561, 8.636, 22.126], [2.31, 0.62, 23.879], [4.06, 1.915, 23.511], [9.322, 3.594, 18.537], [2.368, 7.328, 20.094], [0.66, 7.678, 18.321], [2.124, 1.515, 15.978], [4.263, 2.309, 18.094], [9.549, 5.107, 13.66], [7.568, 4.973, 18.299], [4.176, 5.678, 14.883], [8.083, 6.141, 16.643], [6.438, 6.152, 15.952], [4.591, 0.965, 16.066], [9.118, 7.84, 16.649], [8.868, 4.37, 16.386], [4.522, 6.814, 16.5], [0.515, 0.75, 16.404], [0.736, 7.236, 15.625], [8.26, 9.675, 15.078], [6.021, 3.288, 16.306], [8.796, 6.452, 14.678], [8.386, 3.62, 13.77], [5.848, 10.078, 20.253], [0.323, 4.988, 18.205], [6.789, 0.98, 15.046], [2.266, 3.559, 17.748], [0.593, 4.898, 14.509]]}, "structure_after_r2SCAN": {"cell_angstrom": [10.5, 10.5, 29.0], "elements": "O O O O O O Si O O O O Si O Si O O O O O O Si Si O O O Si O O Si Si O O Si O O O Si Si O O O Si O Si O Si O O O O O Si Si Si O O Si Si O Si O Si O Si O O O Si O O O Si O Hf Hf O O Hf O Hf Hf O O Hf O O Hf O O O O O Hf Hf Hf O O O O O O Hf O Hf O O O Hf O Hf O Hf Hf Hf O O Hf O O O O O O Hf O O O O O O O O Hf O O O Hf Hf O O Hf Hf O O O O Ta O O Ta O Sr O O Ta Ta Sr Sr O O O O O O Sr O", "tags": "0111001010010010101010111001010000101100101101000110011100100100110111011222112211222222211111112221222212221112211111212111122211211221212221111111111111111111111111", "positions_angstrom": [[5.513, 0.102, 5.369], [9.711, 0.572, 9.648], [10.38, 6.053, 11.89], [6.296, 7.02, 10.123], [1.048, 9.253, 6.132], [4.401, 6.578, 8.257], [4.302, 3.682, 9.466], [0.268, 1.223, 5.327], [5.763, 1.04, 12.355], [9.171, 1.807, 7.314], [7.974, 6.078, 5.199], [4.545, 2.14, 12.115], [6.774, 4.021, 6.178], [9.333, 6.546, 7.941], [8.238, -0.017, 11.771], [2.059, 8.61, 8.446], [10.02, 8.699, 10.98], [5.366, 3.629, 8.259], [9.369, 6.613, 9.536], [2.837, 3.448, 8.819], [5.187, 7.648, 9.158], [8.251, 4.642, 5.978], [4.11, 5.066, 10.307], [8.126, 7.217, 11.876], [4.712, 3.563, 12.946], [6.03, 10.327, 8.383], [4.247, 4.987, 6.215], [6.371, 0.103, 9.937], [10.263, 1.562, 8.466], [2.55, 8.423, 9.982], [8.074, 7.434, 7.386], [4.642, 2.486, 5.96], [9.298, 1.867, 5.694], [9.106, 3.44, 5.256], [0.356, 0.417, 12.102], [2.879, 0.58, 5.868], [6.614, 10.386, 11.54], [2.739, 5.571, 11.066], [4.71, 0.629, 7.842], [7.489, 8.835, 5.272], [3.156, 1.273, 12.437], [4.408, 0.924, 6.252], [2.089, 6.94, 10.474], [1.918, 0.63, 11.562], [7.22, 0.104, 7.329], [4.643, 5.219, 13.245], [5.75, 8.758, 8.146], [9.016, 5.047, 7.367], [2.831, 7.26, 6.312], [1.784, 1.698, 10.385], [2.196, 9.662, 10.946], [1.318, 0.357, 6.248], [1.547, 7.996, 7.038], [1.582, 3.172, 9.798], [3.282, 5.835, 12.559], [1.674, 4.336, 10.923], [7.268, 7.373, 5.953], [4.265, 6.544, 6.635], [6.158, 8.889, 12.043], [5.257, 3.793, 6.647], [1.049, 0.831, 7.785], [6.542, 7.311, 11.706], [5.643, 7.14, 5.993], [7.098, 10.354, 5.717], [4.634, 2.52, 10.542], [4.152, 8.419, 10.11], [0.276, 7.023, 7.321], [9.703, 10.304, 11.074], [5.838, 6.156, 12.592], [0.171, 3.04, 9.032], [8.124, 0.929, 5.055], [9.522, 7.12, 11.066], [10.456, 2.037, 19.601], [1.711, 1.849, 23.054], [1.711, 7.104, 23.052], [6.964, 3.002, 23.475], [8.846, 2.291, 17.534], [6.987, 3.409, 17.819], [10.465, 8.253, 23.476], [10.462, 9.689, 21.948], [10.422, 8.573, 18.144], [8.726, 9.923, 17.841], [3.456, 8.251, 23.478], [8.711, 7.105, 23.057], [8.711, 0.6, 21.467], [5.21, 0.599, 21.465], [3.461, 4.438, 21.955], [6.962, 8.253, 23.484], [10.462, 5.811, 23.425], [6.921, 4.688, 19.729], [7.081, 2.022, 19.425], [3.89, 7.891, 16.096], [8.752, 2.4, 15.122], [3.495, 8.653, 18.178], [8.757, 0.88, 19.307], [10.527, 9.954, 19.738], [8.715, 3.326, 21.66], [5.211, 5.851, 21.47], [1.714, 5.842, 21.472], [10.386, 7.177, 19.546], [1.713, 3.316, 21.663], [5.211, 7.102, 23.056], [6.958, 0.562, 23.422], [3.46, 9.686, 21.947], [3.38, 9.944, 19.773], [1.711, 8.566, 21.654], [3.464, 5.809, 23.426], [6.963, 4.442, 21.951], [5.28, 7.503, 18.045], [5.196, 0.991, 19.312], [5.501, 5.158, 17.467], [6.961, 9.69, 21.953], [10.465, 4.44, 21.954], [8.593, 6.08, 19.458], [8.509, 7.353, 17.803], [10.433, 4.672, 19.823], [1.734, 0.923, 19.343], [6.968, 7.292, 19.741], [3.459, 2.998, 23.483], [1.513, 9.606, 14.927], [5.212, 3.324, 21.666], [1.777, 10.085, 17.646], [3.495, 4.768, 19.73], [5.18, 5.976, 19.428], [6.563, 8.403, 16.114], [10.46, 0.559, 23.42], [5.212, 8.573, 21.667], [1.711, 0.592, 21.469], [10.55, 1.359, 15.276], [1.375, 2.093, 17.516], [8.71, 5.852, 21.472], [3.414, 1.953, 19.37], [6.973, 8.76, 18.238], [10.462, 3.001, 23.48], [6.959, 5.811, 23.425], [5.213, 10.036, 17.869], [8.712, 1.856, 23.05], [1.748, 6.046, 19.336], [8.71, 8.573, 21.666], [3.46, 0.557, 23.419], [5.21, 1.852, 23.051], [10.468, 3.502, 18.126], [3.476, 7.245, 19.615], [1.749, 7.586, 17.879], [3.278, 1.438, 15.536], [5.386, 2.215, 17.656], [10.209, 4.947, 13.553], [8.755, 4.888, 17.777], [4.58, 5.597, 14.807], [8.964, 6.206, 16.124], [7.233, 6.037, 15.553], [5.691, 0.734, 15.642], [10.203, 7.799, 16.213], [9.777, 4.499, 15.604], [5.489, 6.82, 16.18], [1.668, 0.66, 15.939], [1.871, 7.079, 15.222], [9.515, 9.532, 14.479], [7.046, 3.129, 15.835], [9.495, 6.599, 14.256], [9.246, 3.333, 13.352], [6.99, 10.034, 19.818], [1.437, 4.889, 17.708], [7.904, 0.728, 14.683], [3.418, 3.478, 17.232], [1.409, 4.846, 14.054]]}, "run_times": ["melt and quench of 2 cells with the learned potential PET-MAD, 64 runs (166 atoms): 3,141 to 6,192 s each on 4 vCPUs (AMD EPYC).", "r²SCAN relaxation, 128 runs (166 atoms): 117 to 1,399 s each on 16 vCPUs (AMD EPYC, Intel Xeon).", "HSE06 single point, 4 runs (166 atoms): 472 to 750 s each on 16 vCPUs (AMD EPYC, Intel Xeon)."]}